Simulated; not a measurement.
{"formula": "Li2PuF8", "space_group": "C2/m", "property": "band gap", "method": {"name": "HSE06, without phonons or spin–orbit coupling", "program": "dft", "known_error": "We have no test on such magnets, and in our tests on four magnetic dioxides of actinides HSE06 missed the measured gap by 0.3 eV on average."}, "notes": ["The least direct gap is taken within one spin.", "Spin–orbit coupling, which is left out, splits a partly filled f shell, and may change this gap markedly.", "Coordinates of k are in the reciprocal axes of the conventional cell.", "The remaining notes are on the crystal's structure and ground state.", "A partly filled 5f shell has several states in r²SCAN, and a calculation can end in one that is up to 0.1 eV per atom above the lowest, with another gap and another ranking of the magnetic orders. An order of the 5f electrons can distort a crystal far more here than it really does: in our tests it strained a cubic one by 3.5%.", "r²SCAN puts the filled 5f levels of plutonium too high and the empty ones too low, so the real gap may be much wider than r²SCAN's, as it was by 1.5 to 2 eV in our tests of three dioxides.", "r²SCAN can choose the wrong magnetic order, or give one to a crystal that really has none."], "caution": "The crystal's structure or ground state is in some doubt; see the notes after the results.", "structure": {"cell": {"a": 10.274, "b": 5.279, "c": 5.245, "beta": 107.4}, "sites": [["Li", "4i", 0.2268, 0, 0.6339], ["Pu", "2a", 0, 0, 0], ["F", "8j", 0.1144, 0.2253, 0.8247], ["F", "8j", 0.1374, 0.2277, 0.3038]], "relaxed_in": "r²SCAN", "starting_structure": "a guess, made by putting other elements into a structure that a learned potential had relaxed, and scaling its cell"}, "values": {"band_gap_eV": 2.69, "gap_type": "indirect, but nearly direct", "valence_top_at": "zone-boundary point k = (1, 0, 0)", "conduction_bottom_at": "zone-boundary point k = (0.5, 0.5, 0)", "least_direct_gap_eV": 2.7, "least_direct_gap_at": "zone-boundary point k = (1, 0, 0)", "band_gap_with_spin_orbit_eV": null}, "ground_state": {"method": "r²SCAN", "program": "dft", "energy_above_hull_meV_per_atom": 85, "band_gap_eV": 0.53, "band_gap_with_spin_orbit_eV": 0.53, "magnetic_order": "ferromagnetic", "kind_of_order_is_decided_in_this_method": false}, "notes_on_the_results": {"notes": ["Both edges belong to the majority spin.", "HSE06 with spin–orbit coupling isn't set up here for magnets. The change that the coupling makes in r²SCAN would leave a gap of 2.69 eV, but what it does to this partly filled shell there needn't hold in HSE06.", "The remaining notes are on the crystal's structure and ground state.", "The crystal's relaxation began in space group I4/mmm with 11 atoms in the primitive cell, and didn't keep that symmetry.", "The ground state's moments on plutonium are the spins alone, without the orbital moments that spin–orbit coupling brings. The real moments on plutonium, and their order, may be quite different, or they may vanish.", "The magnetic order is undecided, since the lowest states are too close to rank with confidence.", "The gap depends on the order: in r²SCAN and on the same k-points, another state, with opposed spins and no net moment, has a gap that is 0.05 eV wider."]}, "run_times": {"this_property": ["HSE06 single point, 2 runs (11 atoms, 48 k-points, spin-polarised): 51 to 97 s each on 16 vCPUs.", "PBEsol+U single point, 2 runs (11 atoms, 24 k-points, spin-polarised): 8 to 14 s each on 4 vCPUs (Intel Xeon).", "PBEsol+U search for the lowest filling of the orbitals (11 atoms, 24 k-points, spin-polarised, light settings): 29 s on 4 vCPUs (Intel Xeon).", "Together these used 43 vCPU-minutes."]}}